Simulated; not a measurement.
{"formula": "Sr2ZnP2", "space_group": "Ibam", "property": "point defect", "of": {"defect": "Zn on P's site"}, "method": {"name": "r²SCAN+rVV10 supercell at one k-point, searched from several starting structures in PBEsol, corrected for its size, and set against HSE06's band edges", "program": "VASP 6.6.1, with our DFT code for the band edges and the permittivity, and pydefect 0.10.1 for the correction"}, "notes": ["Charges from +3 to −3 were calculated, in a supercell of 50 atoms whose images lie 11.6 Å apart. There, at one mean-value k-point, away from Γ, VASP relaxed 23 defect structures with PBEsol, and then, with r²SCAN+rVV10, the best at each charge that the defect held. A relaxation stops, often at its first step in the second functional, once it is predicted to gain under 4 meV more in the first or 8 meV in the second, and that gain is counted. One that runs out of steps may have up to 50 meV left. The size correction (after Kumagai and Oba) uses a static permittivity of 14 to 21 by axis."], "caution": "Some of these results are doubtful; see the notes after them.", "structure": {"cell": {"a": 6.443, "b": 12.456, "c": 6.173}, "sites": [["Sr", "8j", 0.1912, 0.3594, 0], ["Zn", "4a", 0, 0, 0.25], ["P", "8j", 0.2089, 0.1109, 0]], "relaxed_in": "r²SCAN+rVV10", "starting_structure": "a calculated one from the Open Quantum Materials Database"}, "values": {"host_band_gap_eV": 1.4, "stable_charges": null, "transition_levels": [{"charges": "+3/+2", "above_valence_band_eV": 0.12, "below_conduction_band_eV": 1.28}, {"charges": "+2/+1", "above_valence_band_eV": 0.47, "below_conduction_band_eV": 0.93}, {"charges": "+1/0", "above_valence_band_eV": null, "below_conduction_band_eV": null}, {"charges": "0/-1", "above_valence_band_eV": null, "below_conduction_band_eV": null}], "formation_energy_with_fermi_level_at_valence_band_top_eV": {"+3": 0.38, "+2": 0.5, "+1": 0.97, "0": null, "-1": 3.1, "-2": 4.6}, "formation_energy_with_fermi_level_in_mid_gap_eV": null, "growth_for_these_energies": {"favours_the_defect": "most", "chemical_potentials_from_elements_at_0_K_eV": {"Zn": -0.17, "P": -1.82}, "in_equilibrium_with": ["solid Sr₄Zn₅₁ from the Materials Project", "solid Sr₃P₂ from the Materials Project"]}, "opposite_growth": {"chemical_potentials_from_elements_at_0_K_eV": {"Zn": -0.57, "P": -0.55}, "in_equilibrium_with": ["solid Sr₃P₄ from the Materials Project", "solid Sr₃Zn₂P₄ from Alexandria"], "adds_to_formation_energy_eV": 1.68}, "unpaired_electrons": {"+3": 0, "+2": 1, "+1": null, "0": 1, "-1": null}}, "ground_state": {"method": "r²SCAN+rVV10", "program": "our DFT code", "energy_above_hull_meV_per_atom": 0, "magnetic_order": "none"}, "notes_on_the_results": {"notes": ["Aligned by the mean electrostatic potential, HSE06's valence-band top lies 0.27 eV below r²SCAN+rVV10's, and its conduction-band bottom 0.14 eV above r²SCAN+rVV10's, whose gap is 0.99 eV with the supercell's settings. Unless it is said below, a deep level stays put while those edges move, so its depth changes by that edge's shift.", "The charges' crossing (+1/−1) lies 1.07 eV above the valence-band top.", "At a charge of −1, it has 2 Zn at 2.49 Å and 6 Sr at 3.15 to 3.34 Å, where P had 2 Zn at 2.47 Å and 6 Sr at 3.10 to 3.36 Å. At a charge of +1, it has 2 Zn at 2.53 to 2.57 Å and 6 Sr at 3.22 to 3.53 Å, where P had 2 Zn at 2.47 Å and 6 Sr at 3.10 to 3.36 Å. At a charge of +2, with one unpaired electron and 51% of the atoms' spin on two Zn and one P, it has 2 Zn at 2.57 Å and 6 Sr at 3.28 to 3.53 Å, where P had 2 Zn at 2.47 Å and 6 Sr at 3.10 to 3.36 Å. At a charge of +3, it has 2 Zn at 2.61 Å and 6 Sr at 3.27 to 3.47 Å, where P had 2 Zn at 2.47 Å and 6 Sr at 3.10 to 3.36 Å. At a charge of 0 the defect has the localised electron. 23% of its orbital is on one Zn, with 19% in all on two more Zn and 14% in all on two P nearby. The first Zn's 2 bonds to Zn, of 2.53 to 2.57 Å, shorten by 0.03 Å.", "The following capture's numbers are only for information, and aren't settled, since the energy of one of its two charges isn't. At a charge of 0 the defect can capture a hole from the valence-band top, which frees 0.88 eV. The atoms then move, by 2.7 amu^½ Å in mass-weighted distance, and give 0.32 eV to phonons, so the emission peaks at 0.56 eV. Of that relaxation, 0.13 eV is the correction for the cell's size, mostly for the ions' polarisation beyond it. The motion and its forces are only those within the cell. By the forces that set off that motion, the phonons' mean energy is 23 meV, and so the Huang–Rhys factor is 14. That makes the band 0.20 eV wide at half its height in the cold, and 0.31 eV at 300 K. The two states' parabolas cross 0.25 eV up, which is the classical barrier to capture without light. Any error in HSE06's gap passes into these energies.", "The spin isn't settled, since with two unpaired electrons the charge of +1 lies only about 0.03 eV higher than with none; and with two unpaired electrons the charge of −1 lies only about 0.05 eV higher than with none. That near the valence-band top, and at so high a charge, (+3/+2) may not lie in the gap at all, given the error of the correction for the cell's size. Not every starting structure settled in the search for a distortion that traps an electron at a charge of +1, so a lower state at a charge of 0 may have been missed.", "At a charge of 0 the electron is loosely trapped. In our tests such ones came out up to 1.1 eV deeper than in HSE06, so that charge's energy and levels aren't settled. That charge may be the lowest in mid-gap, so the energy there isn't settled.", "These numbers aren't settled, and are only for information. The charges that came out stable are +3, +2, +1, 0 and −1. With the Fermi level at the valence-band top, the formation energy came out at 1.85 eV at a charge of 0. A localised carrier's energy is from an orbital of the distorted cell without it, and moves with its band edge from r²SCAN to HSE06. Counted from the valence-band top, the runs put the level (+1/0) at 0.88 eV and the level (0/−1) at 1.25 eV. In mid-gap the formation energy came out at 1.67 eV.", "The level (+3/+2) lies inside r²SCAN's own valence band, and would leave the gap if it moved with that edge to HSE06's. No charge more positive than +3 was calculated, though it may reach one, so a level may be missing, and the formation energy too high. Each charge's spin was chosen at a k-point that splits degenerate levels, and in PBEsol unless another came close there, so a higher one may be the true one. Only the nearest neighbours are listed, so longer bonds may be left out.", "The remaining notes are on the crystal's structure and ground state.", "At its size, the gap in r²SCAN+rVV10 is typically 20 to 40% too narrow, by our tests, and can be under half the real one."], "on_the_method": {"known_error": "This sort of defect wasn't checked systematically, but donors' levels deeper than 0.1 eV were 0.4 eV from measured ones on average, and anion vacancies' 0.6 eV; formation energies were 0.5 eV off for Schottky and Frenkel pairs, nearly all in halides, and a like calculation of neutral oxygen vacancies was 0.8 eV off."}}, "run_times": {"this_property": ["Our DFT code, r²SCAN single point, 2 runs (10 atoms): 10 s (36 k-points) and 14 s (147 k-points) on 4 vCPUs (AMD EPYC).", "Our DFT code, r²SCAN single point with band energies, 2 runs (10 atoms, 36 k-points): 8 s (bands at 8 k-points) and 21 s (bands at 63 k-points) on 4 vCPUs (AMD EPYC).", "Our DFT code, HSE06 single point with band energies (10 atoms, 75 k-points, bands at 1 k-point): 2.1 min on 16 vCPUs (Intel Xeon).", "Our DFT code, r²SCAN single point with band energies (10 atoms, 75 k-points, bands at 4 k-points): 10 s on 4 vCPUs (Intel Xeon).", "Our DFT code, r²SCAN DFPT Γ-point phonons, permittivity and Born charges with their ground state (10 atoms, 96 k-points, further k-points of its own for the field's response): 40 s on 16 vCPUs (Intel Xeon).", "pydefect, finite-size charge corrections, 32 runs: 1 to 2 s each on 4 vCPUs, summing to 33 s.", "Its runs, timed or not, include those on the perfect crystal, and any on an element, but not those behind its hull of competing phases."]}}